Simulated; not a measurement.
{"formula": "Sc2AlCrS6", "space_group": "R3", "property": "magnetic ordering temperature, exchange couplings and magnons", "method": {"name": "r²SCAN fit to collinear orders' energies, with a classical Monte Carlo", "program": "The DFT code and UppASD 6.0.2", "known_error": "On insulators in our tests, it came within a quarter of the measured ordering temperature for 8 of 17, and was mostly too high."}, "notes": ["The couplings are from the energies of collinear orders, with the relaxed crystal held. 12 runs were made, in cells of up to 40 atoms. The k-meshes have 12 to 32 points.", "The Curie–Weiss temperature is much rougher than an ordering temperature, and can have the wrong sign where couplings compete.", "A coupling's neighbours are the number of such pairs that an atom of its first site has, on average.", "With the same couplings, quantum spins S would have mean-field and Curie–Weiss temperatures (S + 1)/S times as large as these classical ones.", "For Cr, Mn, Fe and Ni, r²SCAN's couplings are about 1.2 to 2.2 times too strong (judging by Alaei et al., arXiv:2504.15764). Classical spins order too low, which partly hides that in the temperature.", "The remaining notes are on the crystal's structure and ground state.", "r²SCAN can choose the wrong magnetic order, or give one to a crystal that really has none."], "caution": "Some of these results are doubtful; see the notes after them.", "values": {"curie_temperature_K": 11, "mean_field_temperature_K": 16, "curie_weiss_temperature_K": 16, "model_keeps_the_order": true, "magnon_bandwidth_meV": 6.4, "spin_wave_stiffness_meV_Å2": 13, "exchange_stiffness_pJ_per_m": 0.08, "mean_spins_with_what_they_induce_μB": {"Cr": 3.0}, "chief_couplings": [{"pair": "Cr–Cr", "distance_Å": 6.27, "neighbours": 6, "J_meV": -0.09}, {"pair": "Cr–Cr", "distance_Å": 6.68, "neighbours": 6, "J_meV": 0.8}]}, "structure": {"cell": {"a": 6.273, "c": 16.842}, "sites": [["Sc", "3a", 0, 0, 0], ["Sc", "3a", 0, 0, 0.4963], ["Al", "3a", 0, 0, 0.1947], ["Cr", "3a", 0, 0, 0.6901], ["S", "9b", 0.0364, 0.3476, 0.265], ["S", "9b", 0.0397, 0.6945, 0.7664]], "relaxed_in": "r²SCAN", "starting_structure": "a calculated one from the Alexandria database"}, "ground_state": {"method": "r²SCAN", "program": "dft", "energy_above_hull_meV_per_atom": 94, "magnetic_order": "ferromagnetic"}, "notes_on_the_results": {"notes": ["They are fitted to E = −Σ J e·e over pairs of unit vectors, so a positive J favours parallel spins. There are 3 couplings, out to 9.2 Å, which take in those of longer bonds. Of the couplings, 1 is too small to tell from none, and taken as none. The fit misses the energies by 0.05 meV per spin, where those energies span 4.9 meV per spin. So large a misfit could hide weak couplings that matter, so the results are rough.", "All of one atom's couplings add up to: Cr +4.24 meV.", "In the model this order is stable against every small turn, so no spiral, canting or other order lies lower.", "The magnons are from linear spin-wave theory without anisotropy. Their stiffness is the geometric mean of three principal values that run from 6.8 to 50 meV Å².", "The remaining notes are on the crystal's structure and ground state.", "Without a U, the gap in r²SCAN of a compound with moments on an open d shell can be several times too narrow."]}, "run_times": {"this_property": ["r²SCAN single point, 10 runs (spin-polarised): from 10 s (20 atoms, 24 k-points) to 19 s (40 atoms, 12 k-points) on 16 vCPUs (AMD EPYC), summing to 2.4 min.", "r²SCAN single point, 2 runs (20 atoms, 32 k-points, spin-polarised): 16 to 18 s each on 4 vCPUs (AMD EPYC).", "UppASD, classical Heisenberg Monte Carlo temperature scan with the model's ground state and spin waves (1 spin and 6 couplings per cell, supercells of some thousands of spins): 38 s on 16 vCPUs (AMD EPYC).", "Together these used 51 vCPU-minutes."]}}